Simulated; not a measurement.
{"formula": "CrCo2Ni9", "space_group": "P4/mmm", "property": "orbital make-up of the electronic states", "method": {"name": "r²SCAN, with Löwdin's projections of the states", "program": "our DFT code", "known_error": "In our tests on 61 crystals, our DFT code and VASP agreed within 0.05 eV on a centre and 1 point on a share nine times in ten, but another choice of orbitals often changes a share by 10 to 60% of itself, and typically moves a centre by 0.1 eV, or by 0.3 for an early metal's d and 0.7 for a metal's p."}, "notes": ["Our DFT code projects the states on free atoms' orbitals, made orthogonal by Löwdin's method, and our own script averages over energy, so counts and shares are approximate.", "A shell's centre is the mean energy of the middle 80% of its filled states, over all its element's atoms, and its marks are the means around their 10% and 90% points. Its count includes its share of the bonds, so a formally empty shell has one too.", "Energies are from the Fermi level, and states are counted down to −12 eV, or −17 for Cr 3d. A shell may have gaps between its marks, so its centre is a mean and needn't be a level. Weight in a distant band can pull a mark far out, and the centre too.", "Densities of states are of both spins, and are converged to about 5%, except beside narrow peaks and in dips. Those at the Fermi level are averaged over about 0.1 eV, so beside a steep edge they take in its tail.", "The rest of the states lies in shells that aren't named, such as most elements' outer s, or in no orbital, as between the atoms. Most metals' empty p shells aren't projected on, so their neighbours' counts and shares take in part of that weight.", "The remaining notes are on the crystal's structure and ground state.", "r²SCAN puts the magnetic metals Cr, Fe and Co too low in energy beside many of their compounds, so one that has been made can seem unstable, most of all where that element is among its competing phases.", "r²SCAN can give a metal moments that are too large, or that the real one lacks, and can choose the wrong order."], "structure": {"cell": {"a": 3.488, "c": 10.647}, "sites": [["Cr", "1a", 0, 0, 0], ["Co", "2g", 0, 0, 0.3341], ["Ni", "1c", 0.5, 0.5, 0], ["Ni", "2e", 0, 0.5, 0.5], ["Ni", "2h", 0.5, 0.5, 0.3352], ["Ni", "4i", 0, 0.5, 0.1709]], "relaxed_in": "r²SCAN", "starting_structure": "a calculated one from the Alexandria database"}, "values": {"filled_shells": {"Cr 3d": {"electrons_per_atom": 5.2, "centre_eV": -1.96, "lower_mark_eV": -4.6, "upper_mark_eV": -0.2}, "Co 3d": {"electrons_per_atom": 7.7, "centre_eV": -3.09, "lower_mark_eV": -5.1, "upper_mark_eV": -0.8}, "Ni 3d": {"electrons_per_atom": 8.8, "centre_eV": -2.41, "lower_mark_eV": -4.4, "upper_mark_eV": -0.9}}, "states_at_the_fermi_level_per_eV_per_atom": 1.09, "mean_states_per_eV_per_atom_in_ranges_from_the_fermi_level": {"−1.5 to 0 eV": 1.53, "−0.3 to 0 eV": 1.03, "0 to 0.3 eV": 1.17, "0 to 1.5 eV": 0.77}, "shares_at_the_fermi_level_percent": {"Ni 3d": 59, "Cr 3d": 20, "Co 3d": 14, "the rest": 7}, "states_at_the_fermi_level_per_eV_per_atom_of_its_element": {"Cr 3d": 2.63, "Co 3d": 0.91, "Ni 3d": 0.85}}, "ground_state": {"method": "r²SCAN", "program": "our DFT code", "energy_above_hull_meV_per_atom": 35, "magnetic_order": "ferromagnetic"}, "notes_on_the_results": {"notes": ["Within 1.5 eV of the Fermi level the density of states, per eV and atom and averaged over about 0.1 eV, is highest (2.79) at −1.45 eV. Within 1.5 eV of the Fermi level it is lowest (0.33) at +1.40 eV."]}, "run_times": {"this_property": ["Our DFT code, r²SCAN single point with density of states (12 atoms, 400 k-points, 2,527-point k-mesh for the density of states, spin-polarised): 53 s on 16 vCPUs (AMD EPYC)."]}}